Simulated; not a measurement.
{"material": "amorphous SiO₂/largely crystalline HfO₂ with an oxide layer of 75% Sr and 25% Ba", "family": "dipole layers between amorphous silica and largely crystalline hafnia", "design": {"dopant": "Ba", "codopant": "Sr", "share": 75}, "added_cations_1e14_per_cm2": {"Ba": 1.81, "Sr": 5.44}, "method": "Learned potentials made this structure. NEP89 quenched the two films, and PET-MAD relaxed them, and then, with every mass set to 25 u, melted the middle of the stack at 5000 K, held it at 3200 K for 4.5 ps, cooled it to 1400 K in 9 ps and then to 100 K, and relaxed it. r²SCAN at 500 eV (PAW, Γ point, dipole correction) then relaxed it for up to 12 steps, towards 0.12 eV/Å. Atoms tagged 0 stayed where the potentials put them, and those tagged 2 moved as one body. The undoped stacks' and crystalline oxides' values were calculated beforehand in the DFT code, with the same PAW files. A threshold shift is the vacuum step of a blank, which is the same stack with a layer of HfO₂, less this stack's.", "check_against_measurements": "This method missed its check: for six elements, differences between mean shifts were 0.32 V off, where 0.25 was allowed and predicting no change gives 0.44. That supports a large change's direction, and not its size. The other quantities are unchecked. No measured shift was compared for Ba. Measured with Sr alone, in other stacks: the most negative of five caps of unknown dose (Kirsch et al., Applied Physics Letters, 2008), whose shifts were 0.25 to 0.6 V in size (Sivasubramani et al., VLSI Symposium 2007).", "limits": "There is no silicon channel, gate metal or fixed charge, and the layer was put at the interface by hand. The potentials have no explicit long-range electrostatics. PET-MAD's energies favour large dipoles more than r²SCAN's do, so it probably exaggerates differences between layers. The slab's free faces can set its gap. The melt's height is fixed by an assumed volume for each oxide, which the added thickness mostly repeats.", "note": "This is one small glass. Its step scatters from glass to glass by 0.6 to 1.2 V, depending on the layer, so only the mean of many is a prediction. A state's shares are as the DFT code divides it among the atoms, and another division would give other shares.", "zero_of_the_shifts": "The blank only adds HfO₂ to HfO₂, which should shift nothing, yet its vacuum step lies 0.26 ± 0.05 V from that of the stack with no layer, for an unknown cause. So the zero of these shifts is unsure by about that much, and those from the blank were mostly more negative than the measured ones.", "threshold_shift_of_all_cells_V": {"mean": -1.08, "standard_error": 0.088, "cells": 127, "mean_from_the_stack_with_no_layer": -0.823}, "r2SCAN": {"vacuum_step_hafnia_less_silica_eV": -0.798, "slab_gap_eV": 4.008, "highest_filled_state_shares": {"O": 0.95, "Si": 0.01, "Hf": 0.02, "Sr": 0.02, "Ba": 0.0}, "lowest_empty_state_shares": {"O": 0.4, "Si": 0.0, "Hf": 0.59, "Sr": 0.01, "Ba": 0.0}, "threshold_shift_V": -0.897, "largest_force_left_eV_per_angstrom": 0.093, "dopants": {"Ba": {"effective_coordination_number": 6.51, "oxygen_bond_angstrom": 2.777, "share_of_its_oxygens_on_Si": 0.64, "share_of_its_oxygens_on_Hf": 0.5}, "Sr": {"effective_coordination_number": 5.22, "oxygen_bond_angstrom": 2.513, "share_of_its_oxygens_on_Si": 0.45, "share_of_its_oxygens_on_Hf": 0.66}}, "Si_O_Si_bridges": 42, "oxygens_on_one_Si": 12, "O_O_bonds": 0}, "structure_from_the_learned_potentials": {"cell_angstrom": [10.5, 10.5, 29.0], "elements": "O O O O O Si Si O O O O O O O Si O O Si O O O Si Si Si Si O O Si O O O Si O Si O O O O O O O Si O O O Si O Si O O Si Si O O Si O Si O O Si Si O O O Si O Si O O Si O Si O O O O Hf Hf O Hf Hf O O O O O O O O Hf O O Hf Hf O Hf O Hf Hf O O O Hf O Hf Hf O Hf O Hf O O O O Hf O Hf Hf O Hf O Hf O Hf O O O O O O O O O O O O O O O Hf Hf Hf O O Sr O O Sr Sr O O Ba O Sr O O Sr Ba Sr O", "tags": "0001000011000001111000010111010011111001001001101011111011010011100111102112122122111112222121222111112112221121221212221112111222121122212121121111111111111111", "positions_angstrom": [[8.595, 2.858, 5.107], [7.49, 2.323, 7.418], [4.572, 2.184, 7.702], [4.079, 7.08, 14.063], [8.938, 7.068, 8.359], [7.246, 3.088, 6.009], [4.482, 1.883, 6.113], [7.182, 4.684, 6.291], [7.315, 2.215, 11.421], [2.841, 1.327, 9.27], [0.291, 10.341, 7.772], [3.583, 8.041, 5.656], [9.866, 8.601, 6.066], [5.073, 6.066, 6.22], [10.054, 2.414, 5.71], [2.702, 4.0, 11.838], [1.301, 6.252, 15.512], [3.919, 2.605, 9.126], [3.601, 4.208, 9.31], [5.875, 2.416, 5.429], [7.478, 7.368, 6.257], [3.532, 6.531, 6.26], [8.811, 2.454, 8.34], [3.773, 7.705, 12.662], [6.568, 6.095, 6.794], [8.582, 3.596, 9.512], [1.898, 9.59, 10.153], [5.534, 1.337, 14.361], [2.935, 6.519, 7.78], [3.172, 6.543, 11.672], [10.207, 0.818, 5.372], [3.209, 9.513, 6.243], [0.698, 10.475, 12.42], [9.415, 8.151, 11.3], [0.514, 7.918, 11.591], [7.153, 1.312, 14.401], [9.052, 1.145, 9.254], [2.65, 5.409, 5.446], [6.499, 6.269, 8.415], [5.01, 2.245, 10.287], [4.184, 0.282, 5.868], [2.167, 3.931, 5.987], [1.456, 5.596, 10.011], [8.343, 9.506, 7.884], [10.048, 2.59, 7.32], [7.634, 7.031, 9.379], [5.08, 1.712, 12.805], [9.527, 10.202, 8.782], [7.548, 4.701, 11.915], [0.786, 3.398, 5.283], [0.752, 5.069, 14.479], [1.433, 9.278, 11.67], [9.54, 9.359, 10.165], [5.168, 8.155, 11.912], [1.987, 5.407, 11.62], [2.064, 4.099, 7.621], [3.07, 10.187, 9.233], [2.709, 8.936, 12.639], [1.741, 9.798, 5.648], [8.362, 3.513, 11.202], [8.673, 8.107, 7.09], [3.147, 9.31, 7.845], [8.555, 6.86, 10.733], [6.383, 10.451, 11.352], [5.681, 9.119, 10.725], [3.262, 2.797, 5.582], [2.335, 5.307, 8.692], [6.719, 8.321, 9.801], [4.478, 9.798, 9.912], [5.894, 1.508, 11.393], [8.719, 8.606, 12.656], [0.245, 10.005, 6.182], [3.969, 2.726, 23.826], [6.448, 4.136, 18.5], [4.229, 0.979, 18.432], [1.527, 2.725, 23.886], [9.636, 0.942, 19.653], [2.676, 4.475, 23.461], [9.177, 7.974, 21.872], [2.897, 1.1, 19.861], [0.088, 6.224, 22.362], [9.217, 9.73, 23.822], [5.305, 6.305, 20.15], [2.73, 6.726, 19.291], [6.508, 0.682, 17.295], [5.464, 9.687, 20.218], [2.476, 10.482, 16.297], [9.217, 2.729, 23.825], [6.775, 2.727, 23.879], [2.675, 0.974, 23.46], [6.456, 0.977, 22.061], [9.002, 7.638, 15.738], [7.922, 4.476, 23.453], [4.665, 4.375, 19.514], [1.527, 9.723, 23.885], [0.09, 2.726, 22.356], [9.179, 0.983, 21.868], [8.178, 1.308, 16.195], [4.309, 10.292, 16.778], [8.032, 10.205, 19.359], [7.796, 3.275, 16.503], [9.763, 0.774, 15.191], [2.676, 7.973, 23.462], [5.217, 2.551, 20.262], [1.06, 4.435, 19.666], [5.338, 6.227, 22.352], [6.452, 4.477, 22.062], [7.923, 7.976, 23.454], [9.682, 2.922, 11.896], [9.922, 6.313, 16.743], [3.929, 0.977, 21.874], [2.748, 3.34, 19.642], [6.776, 6.227, 23.878], [3.969, 9.729, 23.832], [4.23, 8.069, 19.642], [3.927, 7.981, 21.875], [1.134, 8.029, 19.577], [7.926, 0.977, 23.452], [1.204, 0.976, 22.07], [0.091, 9.724, 22.355], [8.568, 5.776, 18.186], [8.49, 3.73, 18.387], [1.187, 1.07, 19.004], [5.338, 2.726, 22.353], [2.698, 9.43, 19.835], [4.974, 2.573, 15.266], [10.412, 2.935, 20.255], [1.202, 4.477, 22.075], [1.529, 6.224, 23.893], [3.972, 6.227, 23.829], [9.426, 1.79, 17.772], [6.777, 9.727, 23.88], [7.88, 2.263, 19.699], [10.448, 9.58, 20.268], [9.174, 4.482, 21.87], [3.925, 4.481, 21.872], [9.217, 6.226, 23.833], [4.152, 4.55, 17.568], [1.204, 7.971, 22.073], [6.386, 0.893, 19.337], [5.338, 9.728, 22.356], [5.796, 3.957, 16.498], [9.689, 5.095, 14.963], [6.454, 7.978, 22.063], [1.303, 2.338, 12.657], [4.963, 10.442, 14.886], [5.967, 5.382, 15.278], [7.964, 6.444, 13.864], [3.584, 6.563, 16.309], [0.908, 5.558, 12.868], [4.522, 8.486, 17.661], [0.61, 9.072, 14.973], [0.198, 4.317, 17.917], [1.145, 2.086, 16.646], [1.442, 3.635, 14.706], [0.407, 7.791, 17.802], [8.038, 7.77, 19.712], [5.038, 4.596, 12.799], [8.794, 0.583, 12.652], [0.25, 6.267, 20.253]]}, "structure_after_r2SCAN": {"cell_angstrom": [10.5, 10.5, 29.0], "elements": "O O O O O Si Si O O O O O O O Si O O Si O O O Si Si Si Si O O Si O O O Si O Si O O O O O O O Si O O O Si O Si O O Si Si O O Si O Si O O Si Si O O O Si O Si O O Si O Si O O O O Hf Hf O Hf Hf O O O O O O O O Hf O O Hf Hf O Hf O Hf Hf O O O Hf O Hf Hf O Hf O Hf O O O O Hf O Hf Hf O Hf O Hf O Hf O O O O O O O O O O O O O O O Hf Hf Hf O O Sr O O Sr Sr O O Ba O Sr O O Sr Ba Sr O", "tags": "0001000011000001111000010111010011111001001001101011111011010011100111102112122122111112222121222111112112221121221212221112111222121122212121121111111111111111", "positions_angstrom": [[8.595, 2.858, 5.107], [7.49, 2.323, 7.418], [4.572, 2.184, 7.702], [4.185, 6.954, 13.91], [8.938, 7.068, 8.359], [7.246, 3.088, 6.009], [4.482, 1.883, 6.113], [7.182, 4.684, 6.291], [7.408, 2.234, 11.326], [2.866, 1.345, 9.294], [0.291, 10.341, 7.772], [3.583, 8.041, 5.656], [9.866, 8.601, 6.066], [5.073, 6.066, 6.22], [10.054, 2.414, 5.71], [2.769, 3.969, 11.744], [1.468, 6.228, 15.37], [3.941, 2.63, 9.121], [3.626, 4.235, 9.279], [5.875, 2.416, 5.429], [7.478, 7.368, 6.257], [3.532, 6.531, 6.26], [8.811, 2.454, 8.34], [3.852, 7.641, 12.544], [6.568, 6.095, 6.794], [8.632, 3.632, 9.465], [1.947, 9.551, 10.107], [5.707, 1.29, 14.21], [2.935, 6.519, 7.78], [3.244, 6.513, 11.517], [10.207, 0.818, 5.372], [3.209, 9.513, 6.243], [0.795, 10.44, 12.356], [9.453, 8.137, 11.276], [0.551, 7.886, 11.532], [7.325, 1.338, 14.214], [9.043, 1.142, 9.25], [2.65, 5.409, 5.446], [6.499, 6.269, 8.415], [5.088, 2.293, 10.225], [4.184, 0.282, 5.868], [2.167, 3.931, 5.987], [1.429, 5.571, 9.98], [8.343, 9.506, 7.884], [10.048, 2.59, 7.32], [7.64, 7.028, 9.37], [5.177, 1.701, 12.694], [9.527, 10.202, 8.782], [7.634, 4.712, 11.865], [0.786, 3.398, 5.283], [0.899, 5.045, 14.367], [1.497, 9.224, 11.619], [9.565, 9.362, 10.158], [5.228, 8.162, 11.822], [2.054, 5.374, 11.541], [2.064, 4.099, 7.621], [3.103, 10.204, 9.22], [2.77, 8.856, 12.58], [1.741, 9.798, 5.648], [8.451, 3.534, 11.151], [8.673, 8.107, 7.09], [3.147, 9.31, 7.845], [8.557, 6.869, 10.72], [6.491, 10.467, 11.244], [5.735, 9.15, 10.661], [3.262, 2.797, 5.582], [2.335, 5.307, 8.692], [6.749, 8.342, 9.727], [4.531, 9.851, 9.871], [5.996, 1.523, 11.29], [8.781, 8.6, 12.634], [0.245, 10.005, 6.182], [4.285, 2.63, 23.554], [6.702, 4.071, 18.294], [4.507, 0.882, 18.199], [1.844, 2.629, 23.615], [9.924, 0.857, 19.392], [2.993, 4.378, 23.189], [9.493, 7.878, 21.6], [3.163, 1.005, 19.619], [0.405, 6.128, 22.09], [9.534, 9.633, 23.551], [5.596, 6.224, 19.898], [3.026, 6.658, 18.97], [6.784, 0.597, 17.051], [5.8, 9.564, 19.945], [2.728, 10.358, 16.109], [9.533, 2.633, 23.553], [7.092, 2.63, 23.608], [2.992, 0.878, 23.188], [6.773, 0.881, 21.79], [9.135, 7.605, 15.677], [8.239, 4.38, 23.182], [4.939, 4.285, 19.305], [1.844, 9.627, 23.613], [0.406, 2.63, 22.084], [9.496, 0.886, 21.597], [8.415, 1.285, 15.972], [4.565, 10.186, 16.558], [8.334, 10.139, 19.066], [8.026, 3.237, 16.294], [9.982, 0.757, 14.944], [2.992, 7.877, 23.19], [5.51, 2.456, 20.004], [1.344, 4.34, 19.405], [5.655, 6.131, 22.08], [6.769, 4.381, 21.791], [8.24, 7.879, 23.182], [9.784, 2.938, 11.809], [10.122, 6.277, 16.61], [4.245, 0.881, 21.603], [3.021, 3.228, 19.411], [7.093, 6.131, 23.606], [4.286, 9.633, 23.56], [4.523, 7.972, 19.382], [4.244, 7.884, 21.604], [1.428, 7.952, 19.338], [8.242, 0.881, 23.18], [1.521, 0.879, 21.799], [0.408, 9.628, 22.084], [8.817, 5.708, 18.06], [8.742, 3.65, 18.184], [1.47, 0.966, 18.731], [5.655, 2.63, 22.082], [3.002, 9.34, 19.611], [5.125, 2.477, 15.159], [10.706, 2.836, 19.987], [1.519, 4.381, 21.803], [1.846, 6.128, 23.621], [4.288, 6.131, 23.557], [9.691, 1.74, 17.524], [7.094, 9.631, 23.608], [8.156, 2.173, 19.464], [10.752, 9.5, 20.006], [9.49, 4.386, 21.598], [4.242, 4.384, 21.6], [9.534, 6.13, 23.562], [4.377, 4.45, 17.375], [1.521, 7.874, 21.802], [6.659, 0.808, 19.089], [5.654, 9.631, 22.085], [6.017, 3.886, 16.319], [9.844, 5.066, 14.864], [6.771, 7.881, 21.792], [1.394, 2.288, 12.574], [5.204, 10.345, 14.66], [6.122, 5.324, 15.114], [8.059, 6.444, 13.823], [3.75, 6.473, 16.184], [0.997, 5.555, 12.776], [4.81, 8.389, 17.41], [0.777, 9.023, 14.89], [0.448, 4.258, 17.678], [1.408, 2.02, 16.438], [1.624, 3.627, 14.567], [0.672, 7.775, 17.577], [8.235, 7.74, 19.463], [5.124, 4.556, 12.676], [8.915, 0.566, 12.496], [0.588, 6.172, 19.995]]}, "run_times": ["melt and quench of 2 cells with the learned potential PET-MAD, 64 runs (160 atoms): 2,636 to 7,212 s each on 4 vCPUs (AMD EPYC, Intel Xeon).", "r²SCAN relaxation, 127 runs (160 atoms): 93 to 1,221 s each on 16 vCPUs (AMD EPYC, Intel Xeon).", "HSE06 single point, 4 runs (160 atoms): 686 to 1,504 s each on 16 vCPUs (AMD EPYC, Intel Xeon)."]}